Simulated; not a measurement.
{"formula": "HgCl", "space_group": "I4/mmm", "property": "the band gap as a Kohn–Sham gap plus an explicit derivative discontinuity", "method": {"name": "the GLLB-SC potential, starting from the crystal as relaxed in r²SCAN+rVV10", "program": "GPAW 26.7.0", "run_in": "GLLB-SC", "in_general": "Kuisma and colleagues' potential (2010) models exact exchange, and jumps when an electron is added. It runs self-consistently on the ground state's structure, in any antiferromagnetic order, without spin–orbit coupling. Against measured gaps (Tran and Blaha's list, 2017), at measured cells, ours err by 0.35 eV without bias for 29 common s–p semiconductors. They average 0.8 eV too high for 19 wide-gap insulators, and 0.9 too low for four copper(I) compounds. GPAW gives the levels and the discontinuity, and our own scripts find the band edges. Any check in JDFTx uses pseudopotentials from an atomic solver of our own, since it can't read GPAW's files."}, "structure": {"cell": {"a": 4.411, "c": 11.014}, "sites": [["Hg", "4e", 0, 0, 0.1161], ["Cl", "4e", 0, 0, 0.3389]], "relaxed_in": "r²SCAN+rVV10", "starting_structure": "a measured one from the Crystallography Open Database"}, "values": {"band_gap_in_GLLB-SC_in_eV": 3.64, "excess_of_the_least_direct_gap_over_the_band_gap_in_GLLB-SC_in_eV": 0.57}, "notes_on_the_results": {"notes": ["Band gap in GLLB-SC, by GPAW, on the structure that r²SCAN+rVV10 gave: 3.64 eV, indirect, from the zone-boundary point k = (0.5, 0, 0.5) to a point near k = (0, 0, 0.67). The least direct gap is 4.21 eV, at a point near k = (0, 0, 0.85). Here k is in the reciprocal axes of the conventional cell.", "The Kohn–Sham levels lie 2.61 eV apart, and the derivative discontinuity raises the empty ones by 1.03 eV.", "Band gap in r²SCAN+rVV10 itself, by our DFT code in the ground state: 2.67 eV, indirect, from the zone-boundary point k = (0.5, 0, 0.5) to a point near k = (0.02, 0.02, 0.64)."]}, "run_times": {"this_calculation": ["GPAW, GLLB-SC ground state and band-edge search (4 atoms, 75 k-points): 68 s on 16 vCPUs (AMD EPYC)."]}}